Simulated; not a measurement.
{"formula": "Na4HoSc3Se8", "space_group": "R-3m", "property": "relaxed structure and formation energy", "method": {"name": "r²SCAN", "program": "our DFT code", "known_error": "On compounds of trivalent lanthanides with 4f in the core in our tests, it missed measured volumes by 1.5% and five formation enthalpies by 0.1 eV per atom on average. Its competing phases and elements may have used any of our builds. Put on one zero, their energies agreed within 0.13 meV per atom in nine of ten, but about one magnetic run in fifty ended in another state."}, "notes": ["A learned potential took the relaxation's first steps, and DFT finished it. No distortion of lower symmetry was looked for, except any that an order of spins or orbitals brings, so the crystal may be unstable against one.", "The hull is built from a list of measured and predicted phases of these elements, in the same method. Most of those were relaxed by a learned potential and then loosely by DFT, which in a few left the potential's cell as it was.", "A label such as Na1 counts that element's sites, in the structure's order.", "The formation energy is relative to bcc Na, hcp Ho (taken without spin, though weak 5d moments would lower that metal by about 20 meV per atom in r²SCAN with 4f frozen), hcp Sc (ferromagnetic in r²SCAN, unlike the real metal; the moments lower that metal by about 40 meV per Sc atom) and trigonal Se.", "Our list of phases has no other structure of this formula, so none was compared.", "Ho is calculated as trivalent, with its 4f electrons held in the core, so their moment and levels are left out. Its PAW file is pslibrary's, regenerated with an added f projector that was set by agreement with VASP.", "Holding 4f in the core leaves false steps in formation energy from one lanthanide to the next. The energy above the hull mostly cancels these steps. A frozen 4f shell overstates the lanthanides' contraction. In our r²SCAN tests against measured cells, insulators' volumes were typically 2% too large with Pr or Nd and 1 to 2% too small with Dy to Tm, against 0.5% too large with Y, La or Lu.", "The gap in r²SCAN is typically 20 to 30% too narrow, by our tests."], "caution": "Some of these results are doubtful; see the notes after them.", "values": {"formation_energy_eV_per_atom": -1.875, "energy_above_hull_meV_per_atom": 6, "band_gap_eV": 1.74, "density_g_per_cm3": 4.51, "volume_Å3_per_atom": 23.56, "magnetic_order_without_4f_moments": "none", "dimensions_of_bonding": 3, "is_polar": false, "nearest_neighbours_Å": {"Sc–Se": 2.74, "Ho–Se": 2.82, "Na–Se": 2.93}, "neighbours": {"Na1": "6 Se at 2.93 Å [NaSe₆ octahedron, angles 82 to 98°]", "Na2": "6 Se at 3.01 Å [NaSe₆ octahedron, angles 83 to 97°]", "Ho": "6 Se at 2.82 Å [HoSe₆ octahedron]", "Sc": "6 Se at 2.74 Å [ScSe₆ octahedron]", "Se1": "3 Sc at 2.74 Å and 3 Na at 3.01 Å", "Se2": "2 Sc at 2.74 Å, 1 Ho at 2.82 Å and 3 Na (1 at 2.93 and 2 at 3.01 Å)"}, "shortest_distances_of_other_pairs_Å": {"Na–Na": 3.97, "Ho–Sc": 3.97, "Sc–Sc": 3.97}, "lowest_mixture_of_other_formulas": [{"formula": "NaScSe2", "space_group": "R-3m", "share_of_atoms": 0.75, "formation_energy_eV_per_atom": -1.843, "structure_is_by_analogy": true}, {"formula": "NaHoSe2", "space_group": "R-3m", "share_of_atoms": 0.25, "formation_energy_eV_per_atom": -1.995, "structure_is_from": "the Materials Project"}], "energy_above_that_mixture_meV_per_atom": 6}, "structure": {"cell": {"a": 7.948, "c": 20.668}, "sites": [["Na", "3a", 0, 0, 0], ["Na", "9e", 0.5, 0, 0], ["Ho", "3b", 0, 0, 0.5], ["Sc", "9d", 0.5, 0, 0.5], ["Se", "6c", 0, 0, 0.2394], ["Se", "18h", 0.162, 0.838, 0.0922]], "relaxed_in": "r²SCAN", "before_relaxation": {"source": "a calculated one from the Alexandria database", "space_group": "R-3m", "cell": {"a": 7.984, "c": 20.905}, "sites": [["Na", "3a", 0, 0, 0], ["Na", "9e", 0.5, 0, 0], ["Ho", "3b", 0, 0, 0.5], ["Sc", "9d", 0.5, 0, 0.5], ["Se", "6c", 0, 0, 0.239], ["Se", "18h", 0.1618, 0.8382, 0.0926]]}}, "notes_on_the_results": {"notes": ["Through its 6 Se, Na1 shares edges with 6 Na and 6 Sc, and corners with 6 Ho. Through its 6 Se, Na2 shares edges with 6 Na, 2 Ho and 4 Sc, and corners with 6 Sc. Through its 6 Se, Ho shares edges with 6 Na and 6 Sc, and corners with 6 Na. Through its 6 Se, Sc shares edges with 6 Na, 2 Ho and 4 Sc, and corners with 6 Na.", "No moments survive from a start with parallel spins.", "Whether the band gap is direct is left open, since the calculated cell is nearly 4 copies of a smaller one, whose bands it folds together."]}, "run_times": {"relaxation_and_ground_state": ["The learned potential PET-OMat, first guess at the structure, which DFT may not use (16 atoms): 8 s on 4 vCPUs (AMD EPYC).", "Our DFT code, r²SCAN single point, 2 runs (16 atoms): 27 s (3×3×3 k-mesh, spin-polarised) and 28 s (5×5×5 k-mesh) on 4 vCPUs (Intel Xeon).", "Our DFT code, r²SCAN relaxation (16 atoms, 3×3×3 k-mesh, 5 steps): 29 s on 4 vCPUs (Intel Xeon).", "Our DFT code, r²SCAN single point with band energies (16 atoms, 3×3×3 k-mesh, bands at 38 k-points): 4 s on 16 vCPUs (AMD EPYC).", "Our DFT code, r²SCAN single point with band energies (16 atoms, 3×3×3 k-mesh, bands at 3 k-points): 19 s on 4 vCPUs (Intel Xeon).", "Together these used 8.5 vCPU-minutes."]}}